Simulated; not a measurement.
{"property": "migration barrier of a dopant or an impurity", "host": "Ta", "host_structure": "bcc", "guest": "Ti", "defect": "Ti on a site of Ta, paired with a vacancy of Ta", "definition": "The highest point of the lowest path that was found on which the guest can travel without end in at least one direction, counted from the defect's lowest form (a form is a relaxed local minimum). As for diffusion in equilibrium, the path needn't pass through that form, though a guest that starts there has to get out of it first. Only paths on which the vacancy stays within 4.7 Å of the guest's site count, so the path has any way that the vacancy needs round the guest as well as their exchange. It leaves out the energy to form the vacancy.", "method": "Plane-wave PAW DFT in our DFT code, on the host's r²SCAN lattice, with the supercell fixed and all atoms free. Forms were relaxed from many starts and joined by climbing-image elastic bands, in r²SCAN at 420 eV, in 128 sites with 2×2×2 k-points. In all it took 11 relaxations and 14 bands in r²SCAN. r²SCAN's barrier is from single points on the deciding structures, at 520 eV with 4×4×4 k-points. It has no spin polarisation. There is no zero-point, thermal, spin–orbit or added dispersion term.", "known_errors": "r²SCAN missed 10 measured activation energies of solutes in Cu and Al by 0.23 eV on average (at worst 0.56 too low). No other host was checked. The search can miss a lower form or path. A second one, with other random starts and twice the effort, moved 3 of 97 barriers by over 0.1 eV. VASP, on the same structures, came within 0.02 eV of 18 r²SCAN barriers of closed-shell defects in hosts with a gap, on average, and 0.11 at worst.", "migration_barrier_eV": {"r2SCAN": 0.84}, "r2SCAN_barrier_is_for_travel": "in all three dimensions", "highest_hop_in_which_the_guest_moves": {"top_over_the_lowest_form_eV": {"r2SCAN": 0.59}, "top_over_its_own_lower_end_in_r2SCAN_as_relaxed_eV": 0.59}, "diffusion_by_thermal_vacancies": {"about": "The activation energy is the formation energy, less the binding (positive if they attract), plus the migration barrier, all in r²SCAN.", "r2SCAN_vacancy_formation_eV": 3.05, "r2SCAN_binding_of_the_lowest_pair_eV": 0.17, "r2SCAN_activation_energy_eV": 3.71}, "directions": {"about": "These are r²SCAN's as relaxed, and those by extent count from form A. Directions and planes are in the conventional cell, and stand for their equivalents, which together may span more dimensions than one path does. All but the lowest had a lighter search, and so are upper bounds.", "r2SCAN_barriers_by_extent_of_travel_eV": {"in all three dimensions": 0.83}}, "path": {"about": "Structures and energies here are r²SCAN's as relaxed, before the final single points, and energies count from form A. A letter stands for all of a form's copies by symmetry, and a hop may be taken either way. Up to five of the lowest forms are listed, with those on the path. Other atoms than those named may lie well off their sites.", "forms": {"A": {"r2SCAN_energy_eV": 0.0, "is": "Ti on a site of Ta, with a site of Ta empty 2.9 Å from its own. Nearest to the guest are 10 Ta at 2.85 to 3.09 Å and 3 Ta at 3.47 Å."}, "B": {"r2SCAN_energy_eV": 0.07, "is": "Ti on a site of Ta, with a site of Ta empty 3.3 Å from its own. Nearest to the guest are 8 Ta at 2.79 to 2.90 Å and 5 Ta at 3.11 to 3.27 Å."}, "C": {"r2SCAN_energy_eV": 0.14, "is": "Ti on a site of Ta, with a site of Ta empty 4.7 Å from its own. Nearest to the guest are 8 Ta at 2.86 to 2.90 Å and 6 Ta at 3.26 to 3.33 Å."}}, "hops": [{"hop": 1, "between": ["A", "B"], "largest_moves": "Ta by 2.5 Å", "r2SCAN_energies_along_it_eV": [0.0, 0.18, 0.62, 0.83, 0.62, 0.23, 0.07], "is_the_highest": true}, {"hop": 2, "between": ["A", "A"], "largest_moves": "Ti by 2.3 Å", "r2SCAN_energies_along_it_eV": [0.0, 0.09, 0.42, 0.59, 0.41, 0.09, 0.0]}], "a_sequence_of_hops_that_repeats": [1, 1, 2], "at_the_highest_saddle": "Nearest to the guest are 8 Ta at 2.80 to 2.95 Å and 5 Ta at 3.19 to 3.29 Å."}, "r2SCAN_as_relaxed_by_sites_in_the_supercell_eV": {"128": 0.83}, "structures": {"about": "The cells are the host's r²SCAN ones. The atoms are those within 4.5 Å of the guest, in Å from it, as r²SCAN relaxed them. The saddle needn't lie beside the lowest form.", "space_group": "Im-3m (229)", "conventional_cell_ang": [[3.305, 0.0, 0.0], [0.0, 3.305, 0.0], [0.0, 0.0, 3.305]], "supercell_ang": [[0.0, 13.219, 0.0], [13.219, 0.0, 0.0], [0.0, 0.0, -13.219]], "lowest_form": ["Ti 0.00 0.00 0.00", "Ta -1.92 1.49 -1.49", "Ta 1.49 -1.92 -1.49", "Ta 1.49 1.49 1.92", "Ta -1.78 -1.78 -1.49", "Ta -1.78 1.49 1.78", "Ta 1.49 -1.78 1.78", "Ta -0.07 -0.07 -3.06", "Ta -0.07 3.06 0.07", "Ta 3.06 -0.07 0.07", "Ta -1.78 -1.79 1.79", "Ta -3.46 -0.17 0.17", "Ta -0.17 -3.46 0.17", "Ta -0.17 -0.17 3.46", "Ta 3.05 -0.08 -3.04", "Ta -0.08 3.05 -3.05", "Ta 3.05 3.05 0.08"], "highest_saddle": ["Ti 0.00 0.00 0.00", "Ta 2.56 0.79 -0.79", "Ta -1.54 1.67 1.66", "Ta -1.54 -1.66 -1.67", "Ta -1.56 -1.67 1.67", "Ta -1.63 1.63 -1.64", "Ta 1.86 -1.53 1.52", "Ta 1.76 1.62 1.72", "Ta 1.76 -1.72 -1.62", "Ta 0.19 3.18 -0.08", "Ta 0.19 0.09 -3.18", "Ta -3.19 -0.02 0.02", "Ta 0.09 -0.03 3.28", "Ta 0.09 -3.28 0.03"]}, "warnings_in_any_run_including_those_set_aside": {"cutoff_below_recommended": "The cutoff of 420 eV is below the recommended 500 eV.", "neb_end_point": "The first end point is at least 0.060 eV higher than another geometry on the same side of the energy maximum, so the barrier from this end point is underestimated."}, "run_times": ["a stretch of the search, which is many r²SCAN relaxations and elastic bands, in our DFT code, 2 runs (127 atoms): 5,946 to 6,882 s each on 32 vCPUs (AMD EPYC).", "r²SCAN single point, at the higher cutoff and on the finer mesh, in our DFT code, 6 runs (127 atoms): 461 to 561 s each on 16 vCPUs (AMD EPYC).", "r²SCAN relaxation and single point of a cell without the pair, in our DFT code, 3 runs (127 to 128 atoms): 562 to 888 s each on 16 vCPUs (AMD EPYC)."]}